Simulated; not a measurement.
{"formula": "La2Rh3CuGe4", "space_group": "P-4m2", "property": "relaxed structure and formation energy", "method": {"name": "r²SCAN", "program": "dft", "known_error": "On alloys and other crystals with few anions or none in our tests, it missed measured formation enthalpies by 0.05 eV per atom and volumes by 1.5% on average. Its competing phases and elements may have used any of our builds. Put on one zero, their energies agreed within 0.13 meV per atom in nine of ten, but about one magnetic run in fifty ended in another state."}, "notes": ["A learned potential took the relaxation's first steps, and DFT finished it. No distortion of lower symmetry was looked for, except any that an order of spins or orbitals brings, so the crystal may be unstable against one.", "The hull is built from a list of measured and predicted phases of these elements, in the same method. Most of those were relaxed by a learned potential and then loosely by DFT, which in a few left the potential's cell as it was.", "In our tests the cohesive energies of 22 transition metals missed by 0.4 eV per atom on average, and a compound carries its elements' errors in proportion.", "The states at the Fermi level are averaged over about 0.1 eV.", "A label such as Rh1 counts that element's sites, in the structure's order.", "The formation energy is relative to double hcp La, fcc Rh, fcc Cu and diamond Ge.", "Our list of phases has no other structure of this formula, so none was compared."], "structure": {"cell": {"a": 4.346, "c": 9.867}, "sites": [["La", "2g", 0, 0.5, 0.2515], ["Rh", "1a", 0, 0, 0], ["Rh", "2g", 0, 0.5, 0.6237], ["Cu", "1b", 0.5, 0.5, 0], ["Ge", "1c", 0.5, 0.5, 0.5], ["Ge", "1d", 0, 0, 0.5], ["Ge", "2g", 0, 0.5, 0.8734]], "relaxed_in": "r²SCAN", "before_relaxation": {"source": "a calculated one from the Alexandria database", "space_group": "P-4m2", "cell": {"a": 4.369, "c": 9.965}, "sites": [["La", "2g", 0, 0.5, 0.2529], ["Rh", "1a", 0, 0, 0], ["Rh", "2g", 0, 0.5, 0.6255], ["Cu", "1b", 0.5, 0.5, 0], ["Ge", "1c", 0.5, 0.5, 0.5], ["Ge", "1d", 0, 0, 0.5], ["Ge", "2g", 0, 0.5, 0.8737]]}}, "values": {"formation_energy_eV_per_atom": -0.812, "energy_above_hull_meV_per_atom": 63, "cohesive_energy_eV_per_atom": 5.17, "band_gap_eV": 0.0, "states_at_fermi_level_per_eV_per_atom": 0.63, "unenhanced_sommerfeld_coefficient_mJ_per_K2_per_mol_of_atoms": 1.48, "density_g_per_cm3": 8.38, "volume_Å3_per_atom": 18.64, "magnetic_order": "none", "dimensions_of_bonding": 3, "is_polar": false, "nearest_neighbours_Å": {"Rh–Ge": 2.46, "Cu–Ge": 2.51, "La–Ge": 3.28}, "neighbours": {"La": "8 Ge (4 at 3.28 and 4 at 3.31 Å), 6 Rh (2 at 3.30 and 4 at 3.31 Å) and 2 Cu at 3.30 Å [1 more Ge at 3.73 Å]", "Rh1": "4 Ge at 2.51 Å, 4 Cu at 3.07 Å and 4 La at 3.30 Å", "Rh2": "5 Ge (1 at 2.46 and 4 at 2.49 Å) and 4 La at 3.31 Å", "Cu": "4 Ge at 2.51 Å, 4 Rh at 3.07 Å and 4 La at 3.30 Å", "Ge1 and Ge2": "4 Rh at 2.49 Å, 4 Ge at 3.07 Å and 4 La at 3.28 Å", "Ge3": "3 Rh (1 at 2.46 and 2 at 2.51 Å), 2 Cu at 2.51 Å and 4 La at 3.31 Å [1 more La at 3.73 Å]"}, "shortest_distances_of_other_pairs_Å": {"Rh–Rh": 3.93}, "lowest_mixture_of_other_formulas": [{"formula": "LaRh2Ge2", "space_group": "I4/mmm", "share_of_atoms": 0.75, "formation_energy_eV_per_atom": -0.967, "structure_is_from": "the Materials Project"}, {"formula": "LaCu2Ge2", "space_group": "I4/mmm", "share_of_atoms": 0.25, "formation_energy_eV_per_atom": -0.601, "structure_is_from": "the Materials Project"}], "energy_above_that_mixture_meV_per_atom": 63}, "notes_on_the_results": {"notes": ["No lower state came from starting with parallel or opposed spins."]}, "run_times": {"relaxation_and_ground_state": ["The learned potential PET-MAD, first guess at the structure, which DFT may not use (10 atoms): 13 s on 4 vCPUs (AMD EPYC).", "r²SCAN single point, 9 runs (10 atoms): from 13 s (192 k-points, light settings) to 32 s (486 k-points) on 4 vCPUs (AMD EPYC), summing to 2.9 min.", "r²SCAN single point, 3 runs (20 atoms, spin-polarised, light settings): from 19 s (100 k-points) to 26 s (128 k-points) on 16 vCPUs (AMD EPYC), summing to 71 s.", "r²SCAN relaxation (10 atoms, 196 k-points, 4 steps): 26 s on 4 vCPUs (AMD EPYC).", "r²SCAN single point with band energies (10 atoms, 256 k-points, bands at 126 k-points): 13 s on 16 vCPUs (AMD EPYC).", "Together these used 36 vCPU-minutes."]}}